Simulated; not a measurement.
{"formula": "SrIr5Zn7", "space_group": "Imm2", "property": "optical response and colour of a metal", "method": {"name": "r²SCAN", "program": "dft", "known_error": "In our tests on 21 metals, its reflectance near 633 nm missed the measured one by 4 percentage points in the median, but by 19 to 28 in copper, TiN and AuAl₂, and in an earlier test by 38 in VN."}, "notes": ["The spectrum is that of independent particles, without local fields or spin–orbit coupling. The free electrons' damping isn't calculated, but taken as 0.1 eV. The transitions between bands are smeared by 0.1 eV, and their lifetimes, which would smooth peaks and dips, are left out.", "A reflectance is a flat surface's at normal incidence, and the colour is that of its mirror reflection in daylight. They and ε are means over polarisations. The film is free-standing and has that mean ε, and the sunlight is AM1.5G. The sphere is far smaller than the wavelength, and a value for a range is a mean over photon energy.", "The lowest plasmon is taken as the first energy at which ε₁ rises through zero with an ε₂ under 2, or under 5 if that zero is sharp. The strongest peak of energy loss can lie far higher. Over 8 eV ε₁ often grazes zero, so the plasmon can be many eV wide, and another zero could have counted. Its energy hasn't been tested against measurement."], "values": {"unscreened_plasma_energy_of_free_electrons_eV": 2.62, "least_unscreened_plasma_energy_over_polarisations_eV": 1.86, "polarisation_of_plasmon_and_onset": "along c", "lowest_plasmon_eV": 13.84, "interband_onset_eV": null, "reflectance_percent": {"450 nm": 53, "550 nm": 57, "633 nm": 57, "650 nm": 56}, "permittivity_at_633_nm": {"ε1": -2.1, "ε2": 21}, "interband_ε2": {"0.5 eV": 88, "0.75 eV": 67, "1 eV": 43, "1.25 eV": 30, "1.5 eV": 26, "2 eV": 21, "3 eV": 11, "5 eV": 7.1}, "plasmonic_quality_−ε1/ε2_at_633_nm": 0.1, "colour_CIELAB": {"L*": 80, "a*": -1, "b*": 4, "C*": 4}, "sunlight_absorbed_by_an_opaque_piece_percent": 40, "daylight_through_a_10_nm_film_percent": 23, "width_of_hyperbolic_range_eV": 0.0, "absorption_of_a_small_sphere_in_water_um2_per_um3": {"400 to 700 nm": 18, "700 to 1350 nm": 5.1}, "mean_interband_ε2_from_800_to_2500_nm": 49}, "structure": {"cell": {"a": 5.488, "b": 8.826, "c": 8.549}, "sites": [["Sr", "2a", 0, 0, 0], ["Ir", "2b", 0, 0.5, 0.2585], ["Ir", "8e", 0.244, 0.2535, 0.7545], ["Zn", "2a", 0, 0, 0.3405], ["Zn", "2a", 0, 0, 0.6598], ["Zn", "2b", 0, 0.5, 0.7353], ["Zn", "4d", 0, 0.2805, 0.5005], ["Zn", "4d", 0, 0.3404, 0.0066]], "relaxed_in": "r²SCAN", "starting_structure": "a calculated one from the Alexandria database"}, "ground_state": {"method": "r²SCAN", "program": "dft", "energy_above_hull_meV_per_atom": 45, "magnetic_order": "none"}, "notes_on_the_results": {"notes": ["The free electrons' plasma energy is 2.62 eV (2.0 along a, 1.9 along b and 3.6 along c). The plasmon is given for light polarised along c, where the crystal conducts best. That polarisation's ε₁ first rises through zero at 6.97 eV, but with an ε₂ of 4.0 that is too damped to count as a plasmon. With such a loss a zero counts only if its width is under a fifth of its energy, and this one's width is 3.66 eV. The lowest zero that is sharp, or has little loss, is the plasmon at 13.84 eV.", "For light polarised along c, the ε₂ of the transitions between bands is already over 1 at 0.3 eV, the lowest energy that is looked at, so no onset is given. A clear window, in which it stays under 1 just above the plasmon, is looked for only where the plasmon lies under 5 eV.", "At 633 nm, depending on the polarisation, it reflects 55% along a, 59% along b and 55% along c, a contrast of 4 points.", "The absorption of a small sphere of it in water has no strong, clear peak between 0.5 and 5 eV, but rises to 61 μm² per μm³ by 5 eV. The sphere's plasmon needs ε₁ near −3.5 and a small ε₂.", "From 3.01 eV to 6.54 eV, ε₁ is negative for one polarisation and positive for another, and that is the widest of several such stretches. But to count as hyperbolic it has to be larger in size than ε₂ in both, and no such range is 0.05 eV wide. Within that stretch it comes nearest at 3.60 eV, where ε is 2.3 + 8.4i along a, −2.8 + 8.1i along b and −2.7 + 9.2i along c.", "The remaining notes are on the crystal's structure and ground state.", "Spin–orbit coupling takes the ground state's density of states at the Fermi level from 0.46 to 0.57 per eV per atom."]}, "run_times": {"this_property": ["r²SCAN single point with independent-particle optics (13 atoms, 288 k-points, 144-point k-mesh for the optics, 184 bands, k·p interpolation between the k-points): 3.2 min on 4 vCPUs (AMD EPYC)."]}}